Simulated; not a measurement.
{"reaction": "Ga(NiPr2)3 → Ga(NHiPr)(NiPr2)2 + propene", "what": "Loss of an alkene from NiPr2 in tris(diisopropylamido)gallium, in the gas", "ligands": {"NiPr2": "diisopropylamido", "NHiPr": "isopropylamido"}, "about": "Each species is calculated as one uncharged molecule in vacuum, in its lowest form found, whatever its form in a real solid, liquid or vapour. Molecules are chosen to fill series, and some have never been made.", "series": ["Loss of an alkene from NiPr2 in M(NiPr2)3, in the gas", "Loss of an alkene from X in GaX3, in the gas", "Loss of an alkene from NiPr2 in Ga(NiPr2)Z2, in the gas"], "method": {"program": "The DFT code, in Gaussian basis sets, with all electrons and scalar relativity (X2C).", "structures": "Shapes, conformers and spins were searched with the learned potential OrbMol-v2. The lowest few of each spin were then relaxed in PBE0-D3(BJ), which also gave the harmonic vibrations. That used x2c-TZVPPall on C and H, and the energies' basis on other atoms.", "energies": "Single points on those structures, each with a search for lower electronic states, in x2c-TZVPPall (quadruple zeta from K on) with added diffuse functions, and with no counterpoise correction. Open shells are unrestricted, and so is a singlet where that lowers it. Each species has the spin that is lowest in ωB97M-V, which is the main method. ωB97M(2) is a double hybrid.", "thermal_terms": "An ideal gas at 1 bar, of rigid rotors with PBE0-D3(BJ)'s unscaled harmonic vibrations. The entropy of modes under about 100 cm⁻¹ is damped by Grimme's formula. Only one conformer counts, so entropies and free energies of floppy molecules are rough. All the methods share these terms, and the spin–orbit shift.", "charges_and_bond_orders": "Intrinsic charges and spin populations come from the DFT code's own form of intrinsic atomic orbitals, and bond orders are Wiberg–Mayer indices in similar orbitals.", "spin_orbit_coupling": "Only degenerate radicals' first-order lowering is counted, from their PBE0 orbitals, or for a free atom from the DFT code's built-in PBE atom."}, "check_against_measurements": "This kind of step is unchecked, as the check had no such case. On 16 measured enthalpies of reductive elimination (of H2, CH4, SiH4 or a halogen, mostly from groups 13 and 14), ωB97M-V is off by a mean of 11 kJ/mol (3.7%), and passes the marks that were set beforehand.", "check_of_the_search": "Of 139 random reactions that were searched again, with 2.5 times the effort and other random starts, 0 of 263 species and 2 of 32 saddles came out over 4 kJ/mol lower. The largest fall in a barrier was 41 kJ/mol (13%). The reaction enthalpies moved by a mean of 0.1 kJ/mol (0.04%). That leaves out 1 whose repeat hadn't ended.", "products_less_reactants": {"enthalpy_at_298_K_kJ_per_mol": {"ωB97M-V": 46.4, "PBE0-D3(BJ)": 51.8, "r²SCAN-D4": 42.0, "ωB97M(2)": 46.3}, "agreement": "The 4 values agree on its sign. They span 10 kJ/mol, or 21% of ωB97M-V's.", "its_parts_kJ_per_mol": {"ωB97M-V electronic energy": 57.9, "spin–orbit shift": 0.0, "PBE0-D3(BJ) zero-point energy": -15.2, "heating to 298 K": 3.8}, "PBE0-D3(BJ)_entropy_at_298_K_J_per_mol_K": 211, "ωB97M-V_Gibbs_energy_at_1_bar_kJ_per_mol": {"298 K": -17, "500 K": -58, "700 K": -99}, "D3(BJ)_dispersion's_part_of_PBE0's_value_kJ_per_mol": 33.5}, "barrier": {"path": "One step, in the reactant's spin, in which a hydrogen moves from the alkyl group's second carbon to the ligand's donor atom, whose bond to that group breaks. No other mechanism was searched, and one may be faster.", "search": "It's the lowest found in 48 tries with the learned potential OrbMol-v2, refined in PBE0-D3(BJ). Only the potential's own saddle, which lies close by, was followed downhill to both sides.", "check_against_measurements": "This kind of step is unchecked, as the check had no such case. A check on 9 measured activation energies (of β-hydride elimination from alkyls of B, Al and Ga, and of the decay of SiH4, Si2H6 and GeH4) missed its marks, as only 5 gave a saddle in PBE0. With ωB97M-V added for such saddles, 9 of the same cases give one, and ωB97M-V is off by a mean of 10 kJ/mol (6.3%), and most on Si2H6, whose saddle lies under its products. Its changes between like molecules are 83% off, and too few are clear for a verdict.", "from_the_separate_reactants_to_the_saddle_without_tunnelling": {"enthalpy_at_298_K_kJ_per_mol": {"ωB97M-V": 267.8, "PBE0-D3(BJ)": 259.9, "r²SCAN-D4": 254.2, "ωB97M(2)": 270.1}, "agreement": "The 4 values agree on its sign. They span 16 kJ/mol, or 6% of ωB97M-V's.", "its_parts_kJ_per_mol": {"ωB97M-V electronic energy": 284.0, "spin–orbit shift": 0.0, "PBE0-D3(BJ) zero-point energy": -15.7, "heating to 298 K": -0.5}, "PBE0-D3(BJ)_entropy_at_298_K_J_per_mol_K": -2, "ωB97M-V_Gibbs_energy_at_1_bar_kJ_per_mol": {"298 K": 268, "500 K": 268, "700 K": 269}, "D3(BJ)_dispersion's_part_of_PBE0's_value_kJ_per_mol": -3.5}, "saddle_in_PBE0-D3(BJ)": {"imaginary_wavenumber_cm⁻¹": 927, "breaking": [{"bond": "C–H", "length_Å": 1.677, "order": 0.28}, {"bond": "N–C", "length_Å": 1.594, "order": 0.83}], "forming": [{"bond": "N–H", "length_Å": 1.138, "order": 0.57}], "moving_hydrogen's_intrinsic_charge_e": 0.28, "centre's_intrinsic_charge_e": 0.89, "atoms_Å": "Ga 0.000 0.000 0.000; C 1.996 3.245 -0.025; C 0.763 2.797 -0.743; C -0.142 3.890 -1.269; N 0.117 1.886 0.393; C -0.920 2.506 1.247; C -0.732 2.038 2.680; C -2.333 2.257 0.755; H 2.036 4.321 0.151; H 2.926 2.897 -0.474; H 1.105 2.156 0.888; H 0.968 2.086 -1.548; H -0.300 4.670 -0.523; H 0.367 4.357 -2.113; H -1.117 3.546 -1.624; H -0.722 3.582 1.230; H 0.254 2.327 3.046; H -0.809 0.952 2.758; H -1.489 2.484 3.327; H -2.477 2.596 -0.270; H -2.583 1.193 0.799; H -3.051 2.788 1.384; C 2.763 -0.316 0.845; C 1.946 -1.352 1.594; C 2.424 -2.756 1.236; N 0.528 -1.152 1.334; C -0.400 -2.081 1.953; C -1.833 -1.673 1.661; C -0.199 -2.175 3.462; H 3.830 -0.479 0.998; H 2.546 0.708 1.155; H 2.594 -0.394 -0.239; H 2.141 -1.198 2.665; H 3.485 -2.866 1.470; H 1.884 -3.528 1.786; H 2.288 -2.949 0.169; H -0.266 -3.097 1.545; H -2.531 -2.428 2.026; H -2.014 -1.563 0.588; H -2.077 -0.730 2.157; H 0.788 -2.558 3.722; H -0.312 -1.191 3.923; H -0.939 -2.849 3.898; C -0.748 -2.882 -1.576; C -0.271 -1.673 -2.365; C 1.202 -1.813 -2.729; N -0.545 -0.407 -1.688; C -1.298 0.579 -2.455; C -0.635 0.966 -3.772; C -2.745 0.150 -2.673; H -0.558 -3.802 -2.133; H -1.819 -2.819 -1.376; H -0.222 -2.955 -0.623; H -0.837 -1.661 -3.301; H 1.382 -2.722 -3.307; H 1.543 -0.958 -3.311; H 1.812 -1.869 -1.824; H -1.325 1.482 -1.841; H -1.194 1.770 -4.254; H -0.602 0.127 -4.472; H 0.386 1.312 -3.608; H -3.307 0.927 -3.196; H -3.235 -0.044 -1.717; H -2.807 -0.760 -3.275"}}, "rates": {"method": "Transition-state theory for this one path, with no tunnelling or recrossing. It's capped where the step or its reverse would outrun the collisions of hard spheres 5 Å across. It's the forward rate alone, in the high-pressure limit, so a small molecule at a reactor's pressure can be far slower, and a surface far faster. The rates aren't checked against measurements, and an error of 10 kJ/mol changes one 8-fold at 300 °C. The methods share their entropies, whose error can be tenfold too, and isn't in the spread.", "200 °C": {"log10_of_the_rate_per_s": {"ωB97M-V": -16.6, "PBE0-D3(BJ)": -15.8, "r²SCAN-D4": -15.1, "ωB97M(2)": -16.9}, "spread_across_methods_in_powers_of_ten": 1.8, "in_ωB97M-V": {"set_by": "the saddle", "ΔH_kJ_per_mol": 268, "log10_of_the_prefactor_of_exp(−ΔH/RT)_per_s": 12.9}}, "300 °C": {"log10_of_the_rate_per_s": {"ωB97M-V": -11.4, "PBE0-D3(BJ)": -10.7, "r²SCAN-D4": -10.2, "ωB97M(2)": -11.6}, "spread_across_methods_in_powers_of_ten": 1.5, "in_ωB97M-V": {"set_by": "the saddle", "ΔH_kJ_per_mol": 268, "log10_of_the_prefactor_of_exp(−ΔH/RT)_per_s": 13.0}}, "400 °C": {"log10_of_the_rate_per_s": {"ωB97M-V": -7.7, "PBE0-D3(BJ)": -7.1, "r²SCAN-D4": -6.6, "ωB97M(2)": -7.9}, "spread_across_methods_in_powers_of_ten": 1.2, "in_ωB97M-V": {"set_by": "the saddle", "ΔH_kJ_per_mol": 268, "log10_of_the_prefactor_of_exp(−ΔH/RT)_per_s": 13.1}}}, "species": [{"species": "Ga(NiPr2)3", "name": "tris(diisopropylamido)gallium", "formula": "C18H42GaN3", "spin": "singlet", "starts_relaxed": {"by the learned potential": 52, "by DFT, until clearly higher": 2}, "in_PBE0-D3(BJ)": {"bonds_to_the_centre": [{"ligand": "NiPr2", "count": 2, "distances_Å": {"Ga–N": 1.837}, "bond_order": 0.93, "relaxed_force_constant_N_per_m": 321, "ligand's_intrinsic_charge_e": -0.29}, {"ligand": "NiPr2", "count": 1, "distances_Å": {"Ga–N": 1.848}, "bond_order": 0.86, "relaxed_force_constant_N_per_m": 313, "ligand's_intrinsic_charge_e": -0.29}], "angles_degrees": {"N–Ga–N": [115, 122]}, "centre's_charge_e": {"intrinsic": 0.86, "Bader": 1.68}, "dipole_moment_D": 0.12, "highest_filled_level_eV": -5.58, "orbital_gap_eV": 5.35, "zero_point_energy_kJ_per_mol": 1535.8, "entropy_at_298_K_J_per_mol_K": 779, "strongest_harmonic_infrared_bands_[cm⁻¹,km/mol]": [[1230, 358], [3042, 162], [3047, 147], [3120, 349], [3128, 176]], "atoms_Å": "Ga 0.000 0.000 0.000; C 1.781 3.376 -0.446; C 0.440 2.709 -0.746; C -0.607 3.757 -1.115; N 0.017 1.809 0.320; C -0.298 2.437 1.598; C 0.629 2.018 2.732; C -1.753 2.218 1.994; H 1.719 4.016 0.438; H 2.101 4.001 -1.282; H 2.550 2.623 -0.265; H 0.592 2.082 -1.628; H -0.767 4.472 -0.304; H -0.287 4.326 -1.990; H -1.567 3.291 -1.342; H -0.166 3.516 1.464; H 1.666 2.264 2.500; H 0.560 0.942 2.904; H 0.359 2.528 3.659; H -2.423 2.519 1.188; H -1.932 1.162 2.209; H -2.010 2.783 2.893; C 2.670 -0.506 1.189; C 1.672 -1.419 1.880; C 2.161 -2.862 1.786; N 0.342 -1.244 1.324; C -0.705 -2.097 1.859; C -2.046 -1.762 1.231; C -0.822 -1.997 3.378; H 3.654 -0.594 1.652; H 2.366 0.539 1.246; H 2.781 -0.777 0.134; H 1.676 -1.140 2.946; H 3.166 -2.949 2.204; H 1.517 -3.552 2.332; H 2.193 -3.184 0.742; H -0.496 -3.151 1.616; H -2.817 -2.448 1.586; H -2.011 -1.834 0.144; H -2.362 -0.750 1.501; H 0.096 -2.300 3.883; H -1.047 -0.969 3.674; H -1.625 -2.643 3.739; C -0.370 -2.978 -1.706; C 0.096 -1.696 -2.385; C 1.610 -1.701 -2.544; N -0.379 -0.481 -1.732; C -1.278 0.354 -2.518; C -0.660 0.870 -3.815; C -2.614 -0.331 -2.797; H -0.002 -3.855 -2.244; H -1.459 -3.031 -1.675; H 0.006 -3.027 -0.682; H -0.328 -1.702 -3.394; H 1.946 -2.559 -3.132; H 1.951 -0.787 -3.033; H 2.094 -1.765 -1.566; H -1.499 1.227 -1.897; H -1.332 1.581 -4.302; H -0.475 0.060 -4.525; H 0.289 1.372 -3.625; H -3.289 0.336 -3.338; H -3.096 -0.626 -1.864; H -2.481 -1.229 -3.407"}}, {"species": "Ga(NHiPr)(NiPr2)2", "name": "bis(diisopropylamido)(isopropylamido)gallium", "formula": "C15H36GaN3", "spin": "singlet", "starts_relaxed": {"by the learned potential": 56, "by DFT, until clearly higher": 2}, "in_PBE0-D3(BJ)": {"bonds_to_the_centre": [{"ligand": "NHiPr", "count": 1, "distances_Å": {"Ga–N": 1.811}, "bond_order": 0.98, "relaxed_force_constant_N_per_m": 363, "ligand's_intrinsic_charge_e": -0.3}, {"ligand": "NiPr2", "count": 1, "distances_Å": {"Ga–N": 1.853}, "bond_order": 0.84, "relaxed_force_constant_N_per_m": 299, "ligand's_intrinsic_charge_e": -0.29}, {"ligand": "NiPr2", "count": 1, "distances_Å": {"Ga–N": 1.823}, "bond_order": 0.94, "relaxed_force_constant_N_per_m": 344, "ligand's_intrinsic_charge_e": -0.28}], "angles_degrees": {"N–Ga–N": [117, 121, 122]}, "centre's_charge_e": {"intrinsic": 0.88, "Bader": 1.68}, "dipole_moment_D": 0.38, "highest_filled_level_eV": -5.66, "orbital_gap_eV": 5.41, "zero_point_energy_kJ_per_mol": 1311.3, "entropy_at_298_K_J_per_mol_K": 726, "strongest_harmonic_infrared_bands_[cm⁻¹,km/mol]": [[1201, 103], [1234, 256], [3040, 134], [3117, 194], [3126, 248]], "atoms_Å": "Ga 0.000 0.000 0.000; C 3.075 0.516 -2.470; C 1.889 -0.389 -2.159; C 2.118 -1.790 -2.713; N 1.600 -0.412 -0.741; H 2.896 1.527 -2.101; H 3.271 0.565 -3.543; H 3.979 0.137 -1.982; H 1.002 0.026 -2.650; H 1.252 -2.425 -2.522; H 2.985 -2.252 -2.231; H 2.305 -1.771 -3.790; H 2.365 -0.761 -0.186; C -2.854 -0.192 -2.936; C -2.438 -0.304 -1.474; C -2.052 -1.739 -1.161; N -1.334 0.577 -1.148; C -1.523 1.996 -1.385; C -2.699 2.599 -0.622; C -0.247 2.746 -1.048; H -2.004 -0.419 -3.585; H -3.660 -0.894 -3.158; H -3.213 0.808 -3.185; H -3.327 -0.070 -0.862; H -2.874 -2.423 -1.376; H -1.191 -2.043 -1.763; H -1.798 -1.866 -0.102; H -1.711 2.156 -2.457; H -3.637 2.091 -0.854; H -2.535 2.527 0.456; H -2.825 3.654 -0.878; H -0.018 2.664 0.023; H -0.347 3.809 -1.270; H 0.602 2.356 -1.612; C 1.170 -1.982 2.537; C 0.707 -0.547 2.756; C 1.883 0.422 2.771; N -0.307 -0.151 1.791; C -1.633 0.158 2.302; C -2.296 -1.032 2.991; C -1.644 1.387 3.206; H 0.327 -2.670 2.605; H 1.611 -2.099 1.543; H 1.920 -2.277 3.274; H 0.249 -0.507 3.751; H 1.542 1.431 3.007; H 2.369 0.459 1.792; H 2.634 0.127 3.508; H -2.243 0.400 1.425; H -3.316 -0.784 3.294; H -1.751 -1.331 3.889; H -2.337 -1.892 2.320; H -2.661 1.633 3.519; H -1.226 2.249 2.683; H -1.053 1.223 4.110"}}, {"species": "propene", "name": "propene", "formula": "C3H6", "smiles": "C=CC", "spin": "singlet"}], "run_times": ["search over shapes, conformers and spins, with the learned potential OrbMol-v2, 3 runs (9 to 64 atoms): 18 to 1,129 s each on 4 vCPUs (AMD EPYC).", "PBE0-D3(BJ) relaxations and vibrations, in the DFT code, 2 runs (55 to 64 atoms): 787 to 1,025 s each on 32 vCPUs (AMD EPYC).", "single points in four functionals, with PBE0's charges and bond orders, in the DFT code, 3 runs (55 to 64 atoms): 394 to 512 s each on 32 vCPUs (AMD EPYC, Intel Xeon).", "PBE0-D3(BJ) relaxations and vibrations, in the DFT code (9 atoms): 12 s on 4 vCPUs (AMD EPYC).", "single points in four functionals, with PBE0's charges and bond orders, in the DFT code (9 atoms): 27 s on 4 vCPUs (AMD EPYC).", "search for the saddle point, with the learned potential OrbMol-v2 (64 atoms): 4,464 s on 4 vCPUs (AMD EPYC).", "PBE0-D3(BJ) saddle search and vibrations, in the DFT code (64 atoms): 761 s on 32 vCPUs (AMD EPYC)."]}